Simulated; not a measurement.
{"formula": "Al2Se2BrCl", "space_group": "Cm", "property": "effective masses", "method": {"name": "r²SCAN+rVV10 without spin–orbit coupling or phonons, as the bare bands' conductivity masses, averaged over each edge's carriers at 300 K", "program": "The DFT code and BoltzTraP2 26.3.1", "known_error": "In our tests against HSE06 with spin–orbit coupling, r²SCAN's mean masses were 8% off for the electrons of 12 semiconductors and 13% off for the holes of nine, which were mostly too light."}, "notes": ["A carrier's mass is the harmonic mean over directions.", "The distance to the next band is the least at one k-point, among the states within 0.1 eV of the edge.", "Coordinates of k are in the reciprocal axes of the conventional cell.", "The remaining notes are on the crystal's structure and ground state.", "The gap in r²SCAN+rVV10 is typically 20 to 30% too narrow, by our tests."], "structure": {"cell": {"a": 14.298, "b": 3.799, "c": 6.752, "beta": 117.53}, "sites": [["Al", "2a", 0, 0, 0], ["Al", "2a", 0.3521, 0, 0.1012], ["Se", "2a", 0.544, 0, 0.2509], ["Se", "2a", 0.8072, 0, 0.8506], ["Br", "2a", 0.2935, 0, 0.3591], ["Cl", "2a", 0.0571, 0, 0.7634]], "relaxed_in": "r²SCAN+rVV10", "starting_structure": "a calculated one from the Open Quantum Materials Database"}, "values": {"electron_mass_mₑ": 0.42, "electron_masses_by_direction_mₑ": {"along b": 0.16, "at 2° from c": 1.3, "at 2° from the normal to the bc plane": 45}, "electron_density_of_states_mass_mₑ": 1.8, "effective_density_of_conduction_states_at_300_K_per_cm3": 5.9e+19, "conduction_bottom_at": "zone-boundary point k = (1, 0, 0)", "distance_to_the_next_conduction_band_eV": 0.46, "hole_mass_mₑ": 1.8, "hole_masses_by_direction_mₑ": {"at 13° from the normal to the bc plane": 1.2, "along b": 2.2, "at 13° from c": 2.5}, "hole_density_of_states_mass_mₑ": 2.9, "effective_density_of_valence_states_at_300_K_per_cm3": 1.2e+20, "valence_top_at": "near k = (0, 0.09, 0)", "distance_to_the_next_valence_band_eV": 0.0}, "ground_state": {"method": "r²SCAN+rVV10", "program": "dft", "energy_above_hull_meV_per_atom": 9, "magnetic_order": "none"}, "run_times": {"this_property": ["r²SCAN+rVV10 single point with band energies, 2 runs (6 atoms, 60 k-points): 12 s (bands at 112 k-points) and 12 s (bands at 1 k-point) on 4 vCPUs (Intel Xeon).", "r²SCAN+rVV10 single point with band energies, 4 runs (6 atoms, 60 k-points): from 5 s (bands at 258 k-points) to 16 s (bands at 320 k-points) on 16 vCPUs, summing to 36 s.", "BoltzTraP2, band interpolation and Boltzmann transport (6 atoms, 4 bands, 618 irreducible k-points): 10 s on 4 vCPUs (AMD EPYC).", "Together these used 12 vCPU-minutes."]}}